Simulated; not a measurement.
{"formula": "Ti6AlC4", "space_group": "Cmcm", "property": "plasma frequency and Fermi velocity", "method": {"name": "r²SCAN", "program": "The DFT code and BoltzTraP2 26.3.1", "known_error": "In our tests on 28 metals, its plasma frequencies missed the measured ones by 13% in the median and were mostly too high, most of all in the magnets Fe and FeSn, at 1.7 and 2.6 times the measured."}, "notes": ["BoltzTraP2 interpolated the bands from 408 irreducible k-points. The sums over the Fermi surface are at 300 K, without spin–orbit coupling. The plasma frequency is Drude's, unscreened. All electrons are taken to have one mean free path λ, which isn't calculated. Correlations that make electrons heavier are left out."], "structure": {"cell": {"a": 3.117, "b": 10.381, "c": 16.431}, "sites": [["Ti", "4a", 0, 0, 0], ["Ti", "4c", 0, 0.1359, 0.25], ["Ti", "8f", 0, 0.2739, 0.5773], ["Ti", "8f", 0, 0.4653, 0.1458], ["Al", "4c", 0, 0.8397, 0.25], ["C", "8f", 0, 0.0906, 0.1209], ["C", "8f", 0, 0.361, 0.0396]], "relaxed_in": "r²SCAN", "starting_structure": "a calculated one from the Alexandria database"}, "values": {"plasma_frequency_eV": 3.13, "rms_fermi_velocity_1e5_m_per_s": 3.31, "resistivity_times_mean_free_path_1e-16_ohm_m2": 17.7, "lowest_plasma_frequency_eV": 2.56, "highest_plasma_frequency_eV": 3.91, "resistivity_times_mean_free_path_along_best_axis_1e-16_ohm_m2": 12.1, "resistivity_times_mean_free_path_along_worst_axis_1e-16_ohm_m2": 24.4}, "ground_state": {"method": "r²SCAN", "program": "dft", "energy_above_hull_meV_per_atom": 54, "magnetic_order": "none"}, "notes_on_the_results": {"notes": ["The plasma frequency is 3.91 eV along a, 2.75 along b and 2.56 along c, with a root mean square of 3.13. On their own k-mesh, these sums have 0.41 states per eV and atom at the Fermi level.", "The resistivity times λ is 12.1 × 10⁻¹⁶ Ω m² along a, 21.8 along b and 24.4 along c, with a harmonic mean of 17.7."]}, "run_times": {"this_property": ["r²SCAN single point with band energies, 5 runs (22 atoms, 216 k-points): from 23 s (bands at 72 k-points) to 60 s (bands at 408 k-points) on 16 vCPUs (AMD EPYC), summing to 3.0 min.", "BoltzTraP2, band interpolation and Boltzmann transport, 3 runs (22 atoms): from 4 s (8 bands, 72 irreducible k-points) to 5 s (9 bands, 170 irreducible k-points) on 4 vCPUs (AMD EPYC), summing to 13 s.", "Together these used 50 vCPU-minutes."]}}